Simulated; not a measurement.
{"material": "amorphous As₁₈Sb₁₅Ge₁₁Se₅₆", "family": "infrared chalcogenide glasses", "design": {"base": "Se", "second": "Ge", "second_percent": 11, "third": "As", "third_percent": 18, "fourth": "Sb", "fourth_percent": 15}, "nominal_atomic_percent": {"As": 18.0, "Ge": 11.0, "Sb": 15.0, "Se": 56.0}, "method": "One cell of this glass, which learned potentials quenched from the melt and DFT then relaxed. One cell's values scatter about the glass's. The melts were cooled under a load, which was chosen to bring six trial glasses near their measured densities. So fast a quench leaves more disorder than a real glass has, and the composition may really crystallise or unmix. VASP then calculated the cells in r²SCAN+rVV10 at one k-point, without spin. A cell counts as relaxed if no force is over 0.15 eV/Å. A learned potential proposes how the ions follow a strain or a field, and directions in which it slides are pinned. That can leave one cell's modulus a fifth too high. The moduli are Voigt's averages, an upper bound. Neighbours are counted within 0.4 Å of the sum of their covalent radii but not across four-membered rings, and their means are over the atoms. The mean bond length averages each kind of bond's median. The formation energy is from the elements' crystals and molecules, whose runs had their own cutoff and k-meshes, with no correction. The electrons' responses are plain r²SCAN's. The spectrum is of independent electrons on a finer mesh, with the empty bands raised by HSE06's shift. Tauc's line is fitted where α is 100,000 to 400,000 per cm. The index is at 1550 nm, from that spectrum alone. The index leaves out the defects' absorption, below the Tauc gap or under 0.25 eV in r²SCAN. A nearly gapless cell's index can be a fifth from the others'.", "check_against_measurements": {"summary": "Against measurements on chalcogenide films and glasses, this method's mean error, and its root-mean-square error in a change, were: density 3% low and 4% (32 cases, and 1 with no value); Young's modulus 14% low and 20% (32 cases); index 7% high and 11% (18 cases); dielectric constant κ 4% high and 24% (8 cases, and 2 with no value); Tauc gap 22% low and 29% (27 cases). Over amorphous materials of all sorts, they were 1% high and 2% for 50 bond lengths, and 1% high and 13% for 53 coordination numbers. Between like materials the Tauc gap did no better than predicting no change. There were too few cases to judge dielectric constant κ. No formation energy or thermal conductivity was compared.", "properties": {"density": {"bar": "met", "least_change_taken_as_resolved": "10%"}, "Young's modulus": {"bar": "missed, with an error in a change of 20%, against a bar of 13% and 44% for predicting no change", "least_change_taken_as_resolved": "22%"}, "refractive index": {"bar": "missed, with an error in a change of 11%, against a bar of 3.5% and 22% for predicting no change", "least_change_taken_as_resolved": "13%"}, "mean bond length": {"bar": "missed, with an error in a change of 2.7% among films, against a bar of 2% and 22% for predicting no change", "least_change_taken_as_resolved": "4%"}, "mean coordination number": {"bar": "missed, with an error in a change of 13% (15% among films), against a bar of 10% and 69% for predicting no change", "least_change_taken_as_resolved": "17%"}}, "failed": {"Tauc gap, between like materials": "an error in a change of 29%, against a bar of 9% and 24% for predicting no change"}}, "atoms_in_the_cell": {"As": 17, "Ge": 11, "Sb": 15, "Se": 55}, "density_g_per_cm3": 4.61, "youngs_modulus_gpa": 14.01, "mean_coordination": 2.571, "mean_bond_length_angstrom": 2.494, "formation_energy_ev_per_atom": -0.137, "bulk_modulus_gpa": 11.409, "shear_modulus_gpa": 5.408, "failures": [], "structure_from_the_learned_potential": {"cubic_cell_side_angstrom": 14.262, "positions_angstrom": {"As": [[5.844, 8.426, 11.096], [11.831, 6.066, 4.525], [14.099, 6.897, 5.276], [10.829, 2.936, 5.795], [11.955, 11.316, 5.122], [9.218, 13.274, 7.269], [11.027, 5.461, 0.016], [10.982, 7.033, 11.104], [9.113, 7.736, 9.479], [1.84, 8.406, 1.172], [2.584, 5.5, 11.11], [6.591, 9.585, 0.525], [3.226, 3.084, 11.435], [2.326, 10.137, 13.764], [5.145, 12.129, 13.259], [6.054, 0.145, 12.752], [12.928, 2.494, 4.563]], "Ge": [[6.334, 11.842, 10.227], [0.056, 7.789, 12.262], [8.795, 3.2, 14.084], [1.584, 1.751, 10.156], [13.066, 13.527, 5.155], [1.675, 11.636, 5.959], [13.788, 0.848, 12.319], [3.774, 10.216, 7.984], [10.803, 0.941, 7.253], [3.488, 3.481, 8.082], [7.714, 13.788, 0.227]], "Sb": [[0.44, 11.776, 0.563], [13.388, 10.125, 8.763], [4.318, 12.116, 2.591], [6.972, 4.935, 7.162], [3.44, 6.327, 5.794], [6.96, 0.767, 4.624], [2.758, 2.132, 0.506], [5.065, 14.203, 7.802], [11.057, 4.186, 9.47], [11.394, 13.154, 0.216], [6.837, 7.409, 4.336], [13.673, 6.602, 7.912], [5.66, 4.462, 0.932], [1.587, 5.014, 2.671], [9.754, 9.41, 2.935]], "Se": [[13.985, 7.58, 0.32], [11.74, 7.703, 2.742], [4.856, 9.595, 2.191], [3.959, 6.181, 3.274], [1.853, 9.184, 11.657], [9.273, 4.764, 1.533], [3.138, 4.792, 0.088], [13.607, 2.411, 10.483], [2.233, 12.224, 8.162], [10.741, 3.544, 12.767], [2.446, 5.527, 8.668], [13.085, 0.162, 7.355], [12.588, 4.316, 2.981], [8.051, 7.9, 1.592], [1.447, 13.974, 11.374], [3.461, 13.193, 0.35], [1.113, 13.411, 4.487], [11.733, 8.382, 7.748], [4.125, 11.842, 11.094], [9.806, 7.249, 13.157], [5.367, 7.964, 13.459], [1.057, 4.824, 5.311], [12.416, 8.995, 11.334], [1.145, 8.501, 8.603], [4.566, 14.143, 5.279], [8.531, 12.987, 5.001], [8.765, 8.871, 5.253], [13.94, 10.217, 5.995], [3.414, 10.119, 5.489], [9.548, 5.883, 7.941], [6.843, 3.705, 12.901], [6.136, 11.666, 7.86], [1.207, 10.296, 2.575], [10.042, 1.842, 9.358], [1.884, 2.483, 2.94], [7.284, 6.57, 10.55], [5.009, 3.013, 9.845], [7.191, 1.416, 7.228], [12.443, 3.928, 7.299], [2.018, 1.664, 7.808], [9.167, 12.022, 13.806], [5.298, 2.092, 1.728], [0.204, 5.522, 11.49], [12.026, 0.543, 3.453], [4.47, 3.87, 5.974], [5.954, 7.357, 6.951], [7.571, 10.113, 11.294], [11.893, 13.739, 11.997], [9.045, 1.251, 1.164], [7.37, 13.901, 10.792], [10.751, 11.406, 7.197], [6.846, 12.809, 2.285], [14.144, 1.728, 0.155], [12.347, 10.728, 0.347], [7.821, 4.983, 4.705]]}}, "structure_relaxed_by_dft": {"cubic_cell_side_angstrom": 14.372, "positions_angstrom": {"As": [[5.908, 8.404, 10.909], [11.781, 6.214, 4.686], [14.051, 7.07, 5.458], [10.707, 2.977, 6.012], [12.03, 11.479, 4.948], [9.172, 13.521, 7.134], [11.304, 4.586, 13.969], [11.039, 5.883, 10.648], [9.437, 7.559, 9.607], [1.768, 8.426, 1.009], [2.747, 6.197, 11.074], [6.709, 9.281, 0.199], [3.474, 3.85, 11.598], [2.415, 10.28, 13.906], [5.363, 11.797, 13.214], [6.242, 14.105, 12.869], [12.902, 2.622, 4.902]], "Ge": [[6.384, 11.905, 10.155], [14.33, 8.208, 12.292], [8.747, 2.724, 0.006], [1.789, 2.353, 10.553], [13.154, 13.667, 5.066], [1.533, 11.752, 5.978], [14.353, 0.994, 12.611], [3.722, 10.483, 8.019], [10.914, 0.906, 7.387], [3.593, 3.897, 8.169], [8.007, 13.529, 0.16]], "Sb": [[0.783, 12.062, 0.877], [13.225, 10.314, 9.196], [4.965, 11.931, 2.531], [7.077, 5.536, 7.109], [3.397, 6.599, 5.694], [6.831, 1.425, 5.051], [2.385, 1.638, 1.178], [4.991, 0.036, 7.99], [9.818, 3.89, 9.227], [11.743, 13.649, 0.203], [6.821, 7.478, 3.9], [13.64, 6.855, 8.109], [5.535, 3.866, 1.38], [1.374, 4.937, 2.861], [9.82, 9.281, 2.451]], "Se": [[13.883, 8.047, 0.232], [11.9, 7.755, 2.833], [4.909, 9.412, 1.836], [3.784, 6.154, 3.171], [1.803, 9.585, 11.735], [9.693, 4.385, 1.412], [3.042, 4.082, 0.418], [13.819, 2.502, 10.828], [2.171, 12.492, 8.137], [10.561, 2.52, 12.847], [2.642, 6.039, 8.65], [13.206, 0.151, 7.281], [12.574, 4.399, 3.258], [8.187, 7.561, 1.235], [2.198, 0.414, 11.91], [4.044, 13.132, 0.37], [1.088, 13.478, 4.403], [11.715, 8.634, 7.86], [4.197, 11.892, 11.091], [9.902, 6.106, 12.738], [5.4, 7.745, 13.224], [0.883, 4.995, 5.504], [12.345, 9.132, 11.431], [0.931, 8.811, 8.742], [4.524, 0.243, 5.464], [8.432, 13.687, 4.854], [8.604, 9.197, 4.717], [13.904, 10.391, 6.015], [3.352, 10.306, 5.541], [9.349, 6.749, 7.336], [6.684, 3.195, 13.37], [6.096, 11.876, 7.795], [1.464, 10.232, 2.632], [10.609, 1.427, 9.709], [1.64, 2.462, 3.527], [7.285, 6.507, 10.31], [5.132, 3.488, 9.93], [7.13, 1.544, 7.693], [11.917, 4.196, 7.714], [2.063, 2.094, 8.194], [9.771, 12.349, 13.486], [5.151, 1.569, 2.315], [0.451, 5.91, 11.649], [12.081, 0.776, 3.559], [4.377, 4.142, 5.974], [5.805, 7.793, 6.476], [7.621, 10.108, 11.135], [13.217, 13.305, 12.448], [8.806, 0.915, 1.535], [7.534, 13.864, 10.795], [10.594, 11.586, 6.925], [7.487, 11.931, 1.877], [14.174, 2.01, 0.346], [12.661, 11.459, 1.285], [7.919, 5.196, 4.612]]}}, "run_times": ["melt and quench on a learned NEP in LAMMPS, and an anneal on PET-MAD-S 1.6, 6 runs (98 to 102 atoms): 948 to 1,202 s each on 4 vCPUs (AMD EPYC).", "r²SCAN+rVV10 relaxation in VASP, 6 runs (98 to 102 atoms): 335 to 2,470 s each on 16 vCPUs (AMD EPYC, Intel Xeon).", "r²SCAN response to a field in VASP, 4 runs (98 to 102 atoms): 2,001 to 2,512 s each on 16 vCPUs (AMD EPYC).", "r²SCAN+rVV10 force constants in VASP, 4 runs (98 to 102 atoms): 489 to 1,358 s each on 16 vCPUs (AMD EPYC).", "r²SCAN+rVV10 elastic constants in VASP, 6 runs (98 to 102 atoms): 883 to 1,161 s each on 16 vCPUs (AMD EPYC).", "HSE06 levels in VASP, 4 runs (98 to 102 atoms): 138 to 242 s each on 16 vCPUs (AMD EPYC, Intel Xeon).", "r²SCAN optical spectrum in VASP, 4 runs (98 to 102 atoms): 357 to 768 s each on 16 vCPUs (AMD EPYC, Intel Xeon)."]}